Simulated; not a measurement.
{"formula": "LaRhP", "space_group": "I4_1md", "property": "surface energy and work function", "of": {"face": "(1 0 1)", "terminations": ["La, with Rh at 0.65 Å beneath it as cut", "La, with P at 0.68 Å beneath it as cut"]}, "method": {"name": "r²SCAN on a slab", "program": "dft", "known_error": "In our r²SCAN tests, work functions were 0.2 eV too low on average and up to 0.7 (37 faces of 16 crystals), and five elements' mean surface energies within 21% of measurement; compounds' are untested."}, "notes": ["The surface stress is rough: in our test on one face of a metal, it went from 0.8 to 1.9 N/m with the mesh and the thickness.", "The cut breaks 16.1 La–P (3.15 to 3.20 Å), 16.1 La–Rh (3.12 to 3.19 Å) and 3.2 Rh–P (2.39 Å) bonds per nm², for the two new faces together.", "The slab's two sides differ, so its energy and stress are their means, and any pair of numbers is in the order of the terminations.", "The slab is bare and stoichiometric. A learned potential (PET-OMat) chose its cut and starting positions, from which r²SCAN relaxed it, with its middle held. A reconstruction may have been missed, and no other thickness was tried."], "values": {"mean_surface_energy_J_per_m2": 1.3, "work_function_eV": [2.42, 2.43], "mean_tensile_surface_stress_averaged_over_directions_N_per_m": 1.3, "outer_atoms_move_out_from_slab_middle_A": [{"La": -0.25}, {"La": -0.25}]}, "structure": {"cell": {"a": 4.145, "c": 14.354}, "sites": [["La", "4a", 0, 0, 0], ["Rh", "4a", 0, 0, 0.4126], ["P", "4a", 0, 0, 0.5798]], "relaxed_in": "r²SCAN", "starting_structure": "a calculated one from the Materials Project", "slab": {"atoms": 24, "thickness_A": 15.9, "surface_cell": {"a": 4.15, "b": 7.75, "gamma": 105.5}}}, "ground_state": {"method": "r²SCAN", "program": "dft", "energy_above_hull_meV_per_atom": 0, "magnetic_order": "none"}, "run_times": {"this_property": ["The learned potential PET-OMat, first guess at the structure, which DFT may not use (6 atoms): 8 s on 4 vCPUs (AMD EPYC).", "The learned potential PET-OMat, screening and relaxations of candidate slabs, 3 runs (at most 112 atoms): from 27 s (1 face) to 2.7 min (12 faces) on 16 vCPUs, summing to 3.7 min.", "r²SCAN relaxation in a fixed cell, 4 runs (cell with vacuum): from 19 s (12 atoms, 81 k-points, 5 steps) to 96 s (24 atoms, 45 k-points, 6 steps) on 16 vCPUs (AMD EPYC), summing to 3.9 min.", "r²SCAN single point, 5 runs: from 22 s (12 atoms, 196 k-points, cell with vacuum) to 1.7 min (24 atoms, 98 k-points, cell with vacuum) on 16 vCPUs (AMD EPYC), summing to 5.1 min.", "r²SCAN single point, 3 runs (6 atoms): from 79 s (1,960 k-points) to 2.4 min (1,680 k-points) on 4 vCPUs (AMD EPYC), summing to 5.7 min.", "Together these used 3.8 vCPU-hours.", "These runs were for 4 cuts of its faces together."]}}